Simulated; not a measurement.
{"formula": "BaMo(PO4)2", "space_group": "P-1", "property": "a calculation that gave no result", "of": {"calculation": "a search for hops corrected by DFT", "settings": {"ion": "Ba", "by": "interstitial", "directions": 1}}, "method": {"name": "a search for hops corrected by DFT, for the crystal as relaxed in r²SCAN+U (U = 2.7 eV on Mo)", "program": "UPET 0.3.1, and the DFT code"}, "notes": ["The remaining notes are on the crystal's structure and ground state.", "The gap in r²SCAN+U may be too narrow, but a U on Mo or W can also open a gap in a crystal that is really a metal.", "r²SCAN+U can choose the wrong magnetic order, or give one to a crystal that really has none.", "With a U, an order of the d orbitals can distort a crystal far more than it really does."], "structure": {"cell": {"a": 4.881, "b": 4.901, "c": 7.862, "alpha": 85.58, "beta": 86.2, "gamma": 65.49}, "sites": [["Ba", "1a", 0, 0, 0], ["Mo", "1b", 0, 0, 0.5], ["P", "2i", 0.3691, 0.3729, 0.2896], ["O", "2i", 0.2295, 0.2437, 0.4383], ["O", "2i", 0.2504, 0.714, 0.3097], ["O", "2i", 0.2833, 0.7744, 0.6886], ["O", "2i", 0.3079, 0.3168, 0.1127]], "relaxed_in": "r²SCAN+U (U = 2.7 eV on Mo)", "starting_structure": "a measured one from the Crystallography Open Database"}, "ground_state": {"method": "r²SCAN+U", "program": "dft", "energy_above_hull_meV_per_atom": 0, "magnetic_order": "antiferromagnetic"}, "notes_on_the_results": {"notes": ["No barrier is given for interstitial Ba, since DFT didn't settle the saddle in 10 steps from the learned potential's structure. The search ran in the learned potential PET-OMat, in a supercell of 48 atoms that repeats every 9.4 Å, with the crystal's lattice held. The interstitial is made by adding Ba²⁺, against a uniform background charge. As the potential relaxes it in this supercell, without DFT, the interstitial is at (0.27, 0.28, 0.78), with 9 O at 2.56 to 2.94 Å, 1 more O at 3.06 Å, 3 P at 3.00 to 3.14 Å and 3 Ba at 3.34 to 3.89 Å. Energies are counted from the interstitial's lowest form, and the potential's values, in the same supercell, are in brackets. Those values, all of the potential's other figures below and the lengths of the hops come from structures that the potential relaxed and DFT didn't. The hops calculated in r²SCAN+U are one in which 2 atoms move, but not in step, by 3.73 and 2.75 Å, with its saddle at 2.18 eV (2.39); one in which 2 atoms move, but not in step, by 3.74 and 2.75 Å, at 2.31 eV (2.49); one in which 2 atoms move, but not in step, by 3.74 and 3.73 Å, at 2.67 eV (3.06); one of 4.38 Å, at 2.77 eV (2.72); another in which 2 atoms move, but not in step, by 3.74 and 3.73 Å, at 2.81 eV (3.14); one of 4.37 Å, at 3.06 eV (2.90); one of 5.46 Å, at 3.66 eV (3.21). DFT's steps broke off before they had settled the saddle at 3.66 eV, so that energy is only the last step's, and is no result. The potential's own energies, on structures that it relaxed and DFT didn't, give 2.39 eV in this supercell. Taken as they stand, DFT's give a path along a at 2.18 eV. That figure comes from a run that broke down, so it is no result. The potential's own figures are also in doubt, since the top of a hop that may decide the barrier changes from 2.72 to 1.61 eV between supercells of 48 and 288 atoms. Within one search, any second potential only recalculates the energies, with no atom moved, and its figures aren't given here.", "The remaining notes are on the crystal's structure and ground state.", "The crystal's relaxation began in space group C2/m with 12 atoms in the primitive cell, and didn't keep that symmetry."]}, "run_times": {"this_calculation": ["The learned potential PET-OMat, relaxations and nudged elastic bands for an interstitial's hops, then single points of the smaller cell in MACE-MPA-0 (49 atoms, at least 15 paths, minima and saddles relaxed again with 289 atoms): 33 min on 16 vCPUs (AMD EPYC).", "The learned potential PET-OMat, finite-difference Hessian to precondition DFT's steps, 8 runs (49 atoms): 24 to 37 s each on 4 vCPUs (AMD EPYC), summing to 3.8 min.", "r²SCAN+U single point, 2 runs (49 atoms, 1 k-point, spin-polarised, charged cell): 81 s to 1.9 min each on 4 vCPUs (AMD EPYC).", "r²SCAN+U single point, 43 runs (49 atoms, 1 k-point, spin-polarised, charged cell): 26 to 83 s each on 4 vCPUs (AMD EPYC), summing to 27 min.", "Together these used 11 vCPU-hours."]}}